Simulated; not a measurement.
{"formula": "PrAgSb2", "space_group": "P4/nmm", "property": "Seebeck coefficient against doping and temperature", "of": {"carriers": "holes"}, "method": {"name": "Boltzmann equation at a constant relaxation time, on HSE06's bands without spin–orbit coupling, as our own script fitted them to its levels and r²SCAN's", "program": "Our DFT code and BoltzTraP2 26.3.1", "known_error": "In our tests on five undoped semimetals at 300 K, it had the wrong sign in two, and missed the measured coefficients by 8 to 79 μV/K, while it gave another, Fe₂VAl, a false gap of about 1 eV. In later tests with our DFT code on ScAs and WSi₂, whose bands overlap by over 1 eV, it had the right signs, and missed their small coefficients by up to 7 μV/K. Our only test on a doped crystal whose bands overlap by over 0.1 eV in r²SCAN was Cu₃SbSe₄, which is really a semiconductor, and there it missed measured coefficients by up to 370 μV/K. Those tests were with spin–orbit coupling."}, "notes": ["Each mass is that of one parabolic band with as many holes and the same conductivity or Seebeck coefficient. Those are of the holes alone, and count the undoped crystal's own among them.", "The values without an axis are for grains of all orientations side by side.", "While one sign of carrier conducts, the coefficient depends on how the relaxation time changes with energy, and not on its length. The second set of values has scattering in proportion to the density of states, which in doped crystals missed measurements by more, nearly always falling short, and sometimes had the wrong sign. Among undoped semimetals it had the measured sign in CoSi, NbP, NbAs, TaAs and ScAs, but on r²SCAN's bands not in Fe₂VAl.", "Doping only moves the Fermi level in the static crystal's bands, which is crude at 10²¹ per cm³. Phonon drag and polarons are left out, and whether the crystal can be so doped or so heated isn't calculated.", "The remaining notes are on the crystal's structure and ground state.", "Pr is calculated as trivalent, with its 4f electrons held in the core, so their moment and levels are left out. Its PAW file is pslibrary's, regenerated with an added f projector that was set by agreement with VASP.", "The ground state's values with spin–orbit coupling are our DFT code's without it, plus the changes that VASP finds in r²SCAN, since our DFT code can't add it with our PAW files that hold 4f electrons in the core."], "caution": "Some of these results are doubtful; see the notes after them.", "values": {"seebeck_coefficient_microvolt_per_K": null}, "structure": {"origin_choice": 2, "cell": {"a": 4.359, "c": 10.839}, "sites": [["Pr", "2c", 0.25, 0.25, 0.2638], ["Ag", "2a", 0.75, 0.25, 0], ["Sb", "2b", 0.75, 0.25, 0.5], ["Sb", "2c", 0.25, 0.25, 0.8291]], "relaxed_in": "r²SCAN+rVV10", "starting_structure": "a calculated one from the Materials Project"}, "ground_state": {"method": "r²SCAN+rVV10", "program": "our DFT code", "energy_above_hull_meV_per_atom": 0, "magnetic_order_without_4f_moments": "none"}, "notes_on_the_results": {"notes": ["The interpolation misses further points by about 16 meV, which is more than our check allows. So the figures are only a guide, and aren't counted as this crystal's values.", "The bands are r²SCAN's, corrected by a fit to HSE06's own levels at 97 k-points. Near the edges the fit misses a point that is left out of it by about 16 meV, on average.", "The bands have an overlap of 1.10 eV, against an overlap of 1.03 eV in r²SCAN. A narrow gap or an overlap can change much with the method, and these results with it. The 4f electrons of Pr are held in the core. That leaves out their moments, which would scatter the carriers, and their levels, which may lie in the gap and trap them.", "Within 0.3 eV of their top, the valence bands have maxima at Z (one valley). Valleys with a barrier of under 15 meV between them count as one.", "These bands leave out spin–orbit coupling, which our DFT code can't give with the PAW files that we made to hold 4f in the core. It would change the coefficient wherever it splits or moves a band's edge. In VASP's r²SCAN, the bands have an overlap of 0.98 eV with it, and an overlap of 0.77 eV without.", "BoltzTraP2 interpolated the bands from 644 k-points that symmetry leaves distinct, and misses further points in and around the overlap by about 16 meV.", "If the real crystal has a gap, even HSE06 may leave it too narrow or closed, since the structure was relaxed without one, which can move the bonds that set it.", "The undoped crystal's own electrons and holes change the coefficient by 10 μV/K or more up to 10²¹ per cm³ at 300 K, up to 10²¹ at 600 K and up to 10²¹ at 900 K, and the second set's often at heavier doping and lower temperature too. Those values, of which some even have their sign reversed, hang on the overlap, and on giving electrons and holes the same relaxation time.", "The undoped values hang on the overlap, and the coefficient above all on the assumption that electrons and holes have the same relaxation time.", "No doping that was calculated gives the coefficient the carriers' own sign, so they have no power factor.", "The remaining notes are on the crystal's structure and ground state.", "An estimate puts this formula's other structure higher. It rests on a stored DFT result in VASP's r²SCAN, shifted by a fit to the scale of our DFT code's r²SCAN+rVV10. Only the shift depends on a structure that a learned potential relaxed."]}, "run_times": {"this_property": ["Our DFT code, r²SCAN single point, 2 runs (8 atoms): 7 s (64 k-points) and 14 s (432 k-points) on 4 vCPUs (Intel Xeon).", "Our DFT code, r²SCAN single point with band energies, 6 runs (8 atoms, 256 k-points): from 11 s (bands at 127 k-points) to 26 s (bands at 121 k-points) on 16 vCPUs (Intel Xeon), summing to 88 s.", "Our DFT code, r²SCAN single point with band energies, 4 runs (8 atoms, 256 k-points): from 11 s (bands at 10 k-points) to 25 s (bands at 39 k-points) on 4 vCPUs (Intel Xeon), summing to 66 s.", "Gaussian-process model of a hybrid's correction to the bands, 5 runs: 1 to 2 s each on 4 vCPUs (AMD EPYC), summing to 7 s.", "Our DFT code, HSE06 single point with band energies, 4 runs (8 atoms, 36 k-points, light settings): from 3.1 min to 4.2 min (both of those: bands at 20 k-points) on 16 vCPUs (Intel Xeon), summing to 14 min.", "BoltzTraP2, band interpolation and Boltzmann transport (8 atoms, 10 bands, 644 irreducible k-points): 18 s on 4 vCPUs (AMD EPYC).", "BoltzTraP2, band interpolation and search for valleys (8 atoms, 10 bands, 644 irreducible k-points): 14 s on 4 vCPUs (AMD EPYC).", "Together these used 4.3 vCPU-hours."]}}